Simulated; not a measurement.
{"formula": "V6O7F5", "space_group": "P1", "property": "orbital make-up of the electronic states", "method": {"name": "r²SCAN+U (U = 1 eV on V), with Löwdin's projections of the states", "program": "our DFT code", "known_error": "In our tests on eleven compounds of Cr to Ni, VASP's U, which acts on other orbitals than our DFT code's, gave the d states 1 to 9 points more of the valence edge, in one made the lowest empty state another band's, and moved the d states' centre up by up to 0.4 eV and the anion's p down by up to 0.6 in the five where those were compared, while another choice of orbitals often changes a share by 10 to 60% of itself."}, "notes": ["Our DFT code projects the states on free atoms' orbitals, made orthogonal by Löwdin's method, and our own script averages over energy, so counts and shares are approximate.", "A shell's centre is the mean energy of the middle 80% of its filled states, over all its element's atoms, and its marks are the means around their 10% and 90% points. Its count includes its share of the bonds, so a formally empty shell has one too.", "What a shell has below the lowest energy that is counted, as in the 2s bands of N, O and F, is left out, so its count can be short.", "Energies are from the valence-band top, and states are counted down to −12 eV. A shell may have gaps between its marks, so its centre is a mean and needn't be a level. Weight in a distant band can pull a mark far out, and the centre too.", "The U lowers the filled states of the shell that it acts on and raises the empty ones, so these figures depend on its size.", "The shares of the highest filled and the lowest empty state are means over any states that are degenerate with them. Those within 0.3 eV can differ, since a flatter band nearby can outweigh that state.", "The rest of the states lies in shells that aren't named, such as most elements' outer s, or in no orbital, as between the atoms. Most metals' empty p shells aren't projected on, so their neighbours' counts and shares take in part of that weight.", "The remaining notes are on the crystal's structure and ground state.", "In our tests on oxides, the gap in r²SCAN with a U missed measured ones by 0.5 eV on average, and was about as often too wide as too narrow.", "r²SCAN+U can choose the wrong magnetic order, or give one to a crystal that really has none."], "caution": "The crystal's structure or ground state is in some doubt; see the notes after the results.", "structure": {"cell": {"a": 5.509, "b": 5.522, "c": 7.25, "alpha": 71.71, "beta": 72.5, "gamma": 72}, "sites": [["V", "1a", 0, 0, 0], ["V", "1a", 0.0015, 0.9331, 0.4779], ["V", "1a", 0.29, 0.35, 0.1663], ["V", "1a", 0.2903, 0.3089, 0.6768], ["V", "1a", 0.6447, 0.6581, 0.8332], ["V", "1a", 0.6515, 0.6458, 0.3212], ["O", "1a", 0.0793, 0.0862, 0.206], ["O", "1a", 0.2831, 0.6707, 0.4994], ["O", "1a", 0.3614, 0.9591, 0.8282], ["O", "1a", 0.5402, 0.5441, 0.1319], ["O", "1a", 0.7514, 0.7545, 0.5264], ["O", "1a", 0.9444, 0.3513, 0.8297], ["O", "1a", 0.9978, 0.6375, 0.1569], ["F", "1a", 0.1975, 0.2091, 0.4675], ["F", "1a", 0.403, 0.4282, 0.8658], ["F", "1a", 0.6045, 0.0263, 0.1562], ["F", "1a", 0.6842, 0.2693, 0.5039], ["F", "1a", 0.8943, 0.8878, 0.7863]], "relaxed_in": "r²SCAN+U (U = 1 eV on V)", "starting_structure": "a calculated one from the Materials Project"}, "values": {"filled_shells": {"V 3d": {"electrons_per_atom": 3.0, "centre_eV": -2.78, "lower_mark_eV": -6.9, "upper_mark_eV": -0.4}, "O 2p": {"electrons_per_atom": 4.9, "centre_eV": -4.38, "lower_mark_eV": -6.2, "upper_mark_eV": -2.7}, "F 2p": {"electrons_per_atom": 5.6, "centre_eV": -6.71, "lower_mark_eV": -7.9, "upper_mark_eV": -4.8}}, "shares_within_0.3_eV_of_the_valence_band_top_percent": {"V 3d": 78, "O 2p": 17, "F 2p": 3, "the rest": 2}, "shares_within_0.3_eV_of_the_conduction_band_bottom_percent": {"V 3d": 81, "O 2p": 15, "F 2p": 2, "the rest": 2}, "shares_of_the_highest_filled_state_percent": {"V 3d": 75, "O 2p": 18, "F 2p": 4, "the rest": 2}, "shares_of_the_lowest_empty_state_percent": {"V 3d": 85, "O 2p": 12, "F 2p": 1, "the rest": 2}, "other_spins_edge_below_the_valence_band_top_eV": 2.3, "other_spins_edge_above_the_conduction_band_bottom_eV": 1.37, "top_and_bottom_have_opposite_spins": false}, "ground_state": {"method": "r²SCAN+U", "program": "our DFT code", "energy_above_hull_meV_per_atom": 28, "magnetic_order": "ferromagnetic"}, "notes_on_the_results": {"notes": ["The remaining notes are on the crystal's structure and ground state.", "The electrons with a U may settle in several states, and this is the lowest that a search found in this cell."]}, "run_times": {"this_property": ["Our DFT code, r²SCAN+U single point with density of states (18 atoms, 180 k-points, 1,089-point k-mesh for the density of states, spin-polarised): 7.1 min on 16 vCPUs (Intel Xeon)."]}}